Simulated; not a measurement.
{"formula": "Fe2Nb5VSe20", "space_group": "Pm", "property": "one free layer's structure and bands, and the energy to peel it off the crystal", "method": {"name": "r²SCAN+rVV10", "program": "dft", "known_error": "Layers with moments or a Hubbard U are all but untested against measurement, and in our tests of r²SCAN+rVV10 on others its exfoliation energies lay within the wide scatter of measurements for three crystals and 35% under the one measurement for a fourth, and of gapless layers only graphene has been compared, whose work function it put 0.3 eV too low."}, "notes": ["The layer is polar, so its work functions are for its lower face and then its upper one, by the heights in its structure.", "The layer's values leave out spin–orbit coupling.", "The free layer keeps the order of spins that it has within the crystal, though the crystal as a whole is antiferromagnetic, and no other was tried.", "r²SCAN can give a metal moments that the real one lacks, so the layer's may be false, and so may the bands that it has with them.", "The shortest contact between the crystal's layers is Se–Se.", "The layer was relaxed with about 14 Å of vacuum between its images, keeping its symmetry, and wasn't tested for distortions or unstable vibrations. Its cell is converged to about 0.3% by its stress, with any steps made between relaxations in fixed cells.", "The space group and the ground state are the bulk crystal's, as are the sizes of the errors in the later notes, though their warnings about the method hold for the layer too.", "The remaining notes are on the crystal's structure and ground state.", "Without a U, r²SCAN+rVV10 can turn an insulating sulfide or selenide with moments into a metal, as r²SCAN did GaV₄S₈ in our tests, though most such metals had no gap in HSE06 either.", "r²SCAN+rVV10 can give a metal moments that are too large, or that the real one lacks, and can choose the wrong order."], "caution": "Some of these results are doubtful; see the notes after them.", "values": {"exfoliation_energy_meV_per_Å2": 24.0, "exfoliation_energy_meV_per_atom": 63, "layer_band_gap_eV": 0.0, "layer_states_at_fermi_level_per_eV_per_atom": 0.26, "layer_work_function_eV": [4.72, 4.65], "layer_step_in_vacuum_level_eV": 0.07, "layer_magnetic_order": "ferrimagnetic", "layer_net_moment_μB_per_formula_unit": 3.81, "layer_thickness_between_outermost_nuclei_Å": 7.72, "layer_strain_when_freed_percent": -0.5, "layer_spacing_in_the_crystal_Å": 8.31, "shortest_contact_between_layers_Å": 3.13}, "structure": {"free_layer": {"layer_group_in_its_standard_setting": "pm11", "cell": {"a": 3.484, "b": 20.869, "gamma": 90.0}, "columns": ["element", "x", "y", "height_Å", "moment_within_its_sphere_μB"], "atoms": [["Fe", 0.0, 0.5517, -0.561, 3.12], ["Fe", 0.0, 0.0526, -0.409, 2.42], ["Nb", 0.5, 0.7216, -1.948, 0.01], ["Nb", 0.5, 0.2231, -1.751, -0.02], ["Nb", 0.5, 0.947, 0.251, -0.3], ["Nb", 0.0, 0.7773, 1.762, 0.01], ["Nb", 0.0, 0.2836, 1.92, 0.01], ["V", 0.5, 0.4429, 0.314, -1.39], ["Se", 0.0, 0.6973, -3.859, -0.01], ["Se", 0.0, 0.1973, -3.668, 0.0], ["Se", 0.0, 0.8034, -3.063, 0.02], ["Se", 0.0, 0.3038, -2.892, 0.0], ["Se", 0.5, 0.59, -2.194, -0.03], ["Se", 0.5, 0.0913, -1.968, -0.09], ["Se", 0.0, 0.9465, -1.607, 0.02], ["Se", 0.0, 0.4438, -1.471, 0.12], ["Se", 0.0, 0.6847, -0.15, 0.01], ["Se", 0.5, 0.8154, -0.042, 0.0], ["Se", 0.0, 0.1881, 0.063, 0.0], ["Se", 0.5, 0.3187, 0.097, 0.01], ["Se", 0.5, 0.5523, 1.163, 0.06], ["Se", 0.5, 0.0547, 1.297, -0.03], ["Se", 0.0, 0.9075, 2.066, 0.01], ["Se", 0.0, 0.4137, 2.095, 0.07], ["Se", 0.5, 0.6932, 2.79, 0.0], ["Se", 0.5, 0.2013, 3.007, 0.0], ["Se", 0.5, 0.7954, 3.725, 0.0], ["Se", 0.5, 0.3053, 3.859, 0.0]], "relaxed_in": "r²SCAN+rVV10"}, "bulk_crystal": {"cell": {"a": 9.177, "b": 3.502, "c": 19.005, "beta": 90.83}, "sites": [["Fe", "1a", 0, 0, 0], ["Fe", "1a", 0.4818, 0, 0.5037], ["Nb", "1a", 0.003, 0, 0.7197], ["Nb", "1a", 0.487, 0, 0.2301], ["Nb", "1b", 0.1757, 0.5, 0.0903], ["Nb", "1b", 0.1699, 0.5, 0.3656], ["Nb", "1b", 0.6953, 0.5, 0.8595], ["V", "1b", 0.6903, 0.5, 0.5924], ["Se", "1a", -0.0053, 0, 0.1317], ["Se", "1a", -0.0049, 0, 0.3022], ["Se", "1a", -0.0032, 0, 0.4272], ["Se", "1a", 0.3926, 0, 0.0926], ["Se", "1a", 0.3847, 0, 0.3646], ["Se", "1a", 0.5124, 0, 0.8003], ["Se", "1a", 0.513, 0, 0.6306], ["Se", "1a", 0.5277, 0, 0.9249], ["Se", "1a", 0.8932, 0, 0.586], ["Se", "1a", 0.9081, 0, 0.8558], ["Se", "1b", 0.169, 0.5, 0.9603], ["Se", "1b", 0.1788, 0.5, 0.6583], ["Se", "1b", 0.177, 0.5, 0.7831], ["Se", "1b", 0.2729, 0.5, 0.2302], ["Se", "1b", 0.2756, 0.5, 0.501], ["Se", "1b", 0.6543, 0.5, 0.4648], ["Se", "1b", 0.6641, 0.5, 0.1703], ["Se", "1b", 0.662, 0.5, 0.294], ["Se", "1b", 0.7885, 0.5, 0.7233], ["Se", "1b", 0.804, 0.5, -0.0043]], "relaxed_in": "r²SCAN+rVV10", "starting_structure": "a calculated one from the Materials Project"}}, "ground_state": {"method": "r²SCAN+rVV10", "program": "dft", "energy_above_hull_meV_per_atom": 14, "magnetic_order": "antiferromagnetic", "kind_of_order_is_decided_in_this_method": false}, "notes_on_the_results": {"notes": ["Another pattern of opposed spins may be lower in the crystal.", "The remaining notes are on the crystal's structure and ground state.", "The magnetic order is undecided, since the lowest states are too close to rank with confidence."]}, "run_times": {"this_property": ["r²SCAN+rVV10 single point, 7 runs (spin-polarised): from 3.3 min (28 atoms, 48 k-points, cell with vacuum) to 14 min (56 atoms, 192 k-points) on 16 vCPUs, summing to 61 min.", "r²SCAN+rVV10 single point, 3 runs (spin-polarised): from 7 s (28 atoms, 48 k-points, cell with vacuum) to 20 s (56 atoms, 192 k-points) on one H100 GPU, summing to 47 s.", "r²SCAN+rVV10 single point (56 atoms, 192 k-points, spin-polarised): 23 min on 32 vCPUs (Intel Xeon).", "r²SCAN+rVV10 relaxation in a fixed cell (28 atoms, 48 k-points, spin-polarised, cell with vacuum, 8 steps): 13 s on one H100 GPU.", "r²SCAN+rVV10 relaxation in a fixed cell, 3 runs (28 atoms, 48 k-points, spin-polarised, cell with vacuum, 6 steps): 3.8 to 6.2 min each on 16 vCPUs, summing to 14 min.", "r²SCAN+rVV10 single point with band energies (28 atoms, 48 k-points, bands at 76 k-points, spin-polarised, cell with vacuum): 8.2 min on 16 vCPUs (Intel Xeon).", "Together these used 34 vCPU-hours and 60 s of an H100."]}}